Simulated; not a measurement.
{"formula": "Ba4Ga4SnSe12", "space_group": "P-42_1c", "property": "relaxed structure and ground state", "method": {"name": "rVV10", "program": "VASP 6.6.1", "in_general": "The crystal is relaxed with density functional theory in VASP, a plane-wave PAW code, using rVV10, a nonlocal van der Waals functional, with spin. DFT starts from a learned potential's guess (PET-MAD or PET-OMat) where that lies near the starting structure, and from the starting structure too where the guess goes far. A few collinear magnetic orders are tried wherever a moment survives, and the relaxation keeps the starting symmetry unless such an order lowers it. All this is at 0 K, for perfectly ordered crystals, without zero-point energy, spin–orbit coupling or a Hubbard U. VASP gives the energies, forces and stresses, and our own optimiser moves the atoms and the cell, with the stress corrected for the finite cutoff."}, "structure": {"cell": {"a": 13.878, "c": 6.547}, "sites": [["Ba", "8e", 0.0207, 0.3072, 0.452], ["Ga", "8e", 0.143, 0.7564, 0.9473], ["Sn", "2a", 0, 0, 0], ["Se", "8e", 0.0129, 0.641, 0.9544], ["Se", "8e", 0.0921, 0.8948, 0.7344], ["Se", "8e", 0.1941, 0.7958, 0.2982]], "relaxed_in": "rVV10", "starting_structure": "a measured one from the Crystallography Open Database", "before_relaxation": {"space_group": "P-42_1c", "cell": {"a": 13.607, "c": 6.509}, "sites": [["Ba", "8e", 0.0213, 0.3015, 0.4539], ["Ga", "8e", 0.1412, 0.7594, 0.9468], ["Sn", "2a", 0, 0, 0], ["Se", "8e", 0.0125, 0.6402, 0.9571], ["Se", "8e", 0.0877, 0.899, 0.7508], ["Se", "8e", 0.1962, 0.793, 0.2931]]}}, "values": {"volume_Å3_per_atom": 30.03, "density_g_per_cm3": 4.99, "formation_energy_eV_per_atom": -1.176, "band_gap_eV": 1.1, "least_direct_gap_eV": 1.1, "magnetic_order": "none"}, "measured": ["Measured at 153 K: a = 13.607 Å and c = 6.509 Å (Yin et al., Dalton Transactions, 2014; COD 7033349). The relaxed volume is 4.6% larger. In the measured cell, the relaxed fractional coordinates put every atom within 0.14 Å of its measured place. One Sn atom's 4 nearest Se in the measured crystal lie at a mean of 2.44 Å, and in the relaxed one the same atoms lie at a mean of 2.61 Å. Either the calculation or the measurement may be at fault, since published coordinates are often much less sure than the cell."], "notes_on_the_results": {"notes": ["Relaxed Ba₄Ga₄SnSe₁₂: space group P-42_1c, 42 atoms in the primitive cell, 30.03 Å³ per atom, 4.99 g/cm³", "Neighbours: Ba has 8 Se at 3.31 to 3.71 Å [1 more Se at 4.29 Å]. Ga has 4 Se at 2.41 to 2.49 Å [GaSe₄ tetrahedron, angles 101 to 116°]. Sn has 4 Se at 2.61 Å [SnSe₄ tetrahedron, angles 96 to 116°]. Se1 has 1 Ga at 2.41 Å and 4 Ba at 3.31 to 3.40 Å. Se2 has 1 Ga at 2.48 Å, 1 Sn at 2.61 Å (Ga–Se–Sn 101°) and 2 Ba at 3.43 and 3.71 Å. Se3 has 2 Ga at 2.47 and 2.49 Å (106° apart) and 2 Ba at 3.41 and 3.46 Å. The shortest Ba–Ga distance is 3.91 Å, Ga–Sn 3.93 Å and Ga–Ga 3.96 Å.", "Formation energy: −1.176 eV per atom, from bcc Ba (space group Im-3m), α-Ga (space group Cmce), grey Sn (space group Fd-3m) and trigonal Se (space group P3_121).", "Magnetism: no moments survive from a start with parallel spins.", "Band gap (rVV10): 1.10 eV, direct, at Γ."]}, "run_times": {"this_calculation": ["The learned potential PET-MAD, first guess at the structure, which DFT may not use (42 atoms): 18 s on 4 vCPUs (AMD EPYC).", "VASP, rVV10 single point, 2 runs (42 atoms): 7.5 min (4 k-points, spin-polarised, light settings) and 8.1 min (24 k-points) on 32 vCPUs (AMD EPYC).", "The learned potential PET-OMat, finite-difference Hessian to precondition DFT's relaxation (42 atoms): 10 s on 4 vCPUs (Intel Xeon).", "VASP, rVV10 relaxation (42 atoms, 4 k-points, 4 steps): 10 min on 32 vCPUs (AMD EPYC).", "VASP, rVV10 single point with band energies (42 atoms, 8 k-points, bands at 51 k-points): 39 min on 32 vCPUs (AMD EPYC).", "Together these used 35 vCPU-hours."]}}